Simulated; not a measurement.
{"formula": "TaCrP", "space_group": "Pnma", "property": "surface energy and work function", "of": {"face": "(2 1 0)", "termination": "P, with Ta at 0.23 Å beneath it as cut"}, "method": {"name": "r²SCAN on a slab", "program": "dft", "known_error": "In our r²SCAN tests on four faces of Fe and Ni, work functions were 0.25 to 1.0 eV too low, and Fe's mean surface energy matched measurement; other magnets' are untested."}, "notes": ["Those differ slightly, which adds to the error of any difference between the runs, and can by itself fail a check.", "The surface stress is rough: in our test on one face of a metal, it went from 0.8 to 1.9 N/m with the mesh and the thickness.", "The moments are sizes, for each element's outermost atoms, however deep those lie. Each is within a sphere whose radius is about 0.4 of its atom's shortest bond, so a change in that bond at the face changes the value by that alone.", "The slab is bare and stoichiometric. A learned potential (PET-OMat) chose its cut and starting positions, from which r²SCAN relaxed it. A reconstruction may have been missed, and no other thickness was tried.", "The values leave out spin–orbit coupling.", "The remaining notes are on the crystal's structure and ground state.", "r²SCAN can give a metal moments that are too large, or that the real one lacks, and can choose the wrong order."], "caution": "Some of these results are doubtful; see the notes after them.", "values": {"surface_energy_J_per_m2": 1.92, "work_function_eV": 4.37, "tensile_surface_stress_averaged_over_directions_N_per_m": 1.5, "outer_atoms_move_out_from_slab_middle_A": {"P": 0.01}, "moment_within_spheres_of_topmost_atoms_μB": {"Cr": 2.5}, "their_moment_within_spheres_in_the_crystal_μB": {"Cr": 1.69}}, "structure": {"cell": {"a": 6.244, "b": 3.512, "c": 7.36}, "sites": [["Ta", "4c", 0.03, 0.25, 0.1719], ["Cr", "4c", 0.1435, 0.25, 0.5614], ["P", "4c", 0.2695, 0.25, 0.8688]], "relaxed_in": "r²SCAN", "starting_structure": "a calculated one from the Materials Project", "slab": {"atoms": 60, "thickness_A": 11.7, "surface_cell": {"a": 7.36, "b": 9.4, "gamma": 90.0}}}, "ground_state": {"method": "r²SCAN", "program": "dft", "energy_above_hull_meV_per_atom": 0, "magnetic_order": "ferromagnetic"}, "notes_on_the_results": {"notes": ["The slab was started in the crystal's magnetic order, and no other was tried, but the spins of some Cr atoms near a face turned over.", "The cut breaks 17.3 Ta–Cr (2.81 to 2.96 Å), 11.6 Cr–P (2.32 to 2.39 Å), 11.6 Ta–P (2.58 to 2.60 Å), 8.7 Ta–Ta (3.10 to 3.33 Å) and 2.9 Cr–Cr (2.67 Å) bonds per nm², for the two new faces together."]}, "run_times": {"this_property": ["The learned potential PET-OMat, first guess at the structure, which DFT may not use (12 atoms): 10 s on 4 vCPUs (AMD EPYC).", "The learned potential PET-OMat, screening and relaxations of candidate slabs, 3 runs (at most 96 atoms): from 43 s (1 face) to 2.8 min (13 faces) on 16 vCPUs, summing to 4.2 min.", "r²SCAN relaxation in a fixed cell, with its SCF unconverged (60 atoms, 20 k-points, spin-polarised, cell with vacuum): 25 min on 16 vCPUs (AMD EPYC).", "r²SCAN relaxation in a fixed cell (60 atoms, 20 k-points, spin-polarised, cell with vacuum, 7 steps): 98 min on 32 vCPUs (AMD EPYC).", "r²SCAN single point, 7 runs (spin-polarised): from 29 s (12 atoms, 1,296 k-points) to 3.4 min (60 atoms, 48 k-points, cell with vacuum) on 16 vCPUs, summing to 11 min.", "r²SCAN relaxation in a fixed cell, 3 runs (24 atoms, spin-polarised, cell with vacuum): from 62 s (66 k-points, 5 steps) to 2.0 min (66 k-points, 6 steps) on 16 vCPUs (AMD EPYC), summing to 4.5 min.", "Together these used 65 vCPU-hours.", "These runs were for 4 cuts of its faces together."]}}